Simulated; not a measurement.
{"formula": "BaRh3Ge2", "space_group": "Imma", "property": "relaxed structure and formation energy", "method": {"name": "r²SCAN", "program": "dft", "known_error": "On alloys and other crystals with few anions or none in our tests, it missed measured formation enthalpies by 0.05 eV per atom and volumes by 1.5% on average. Its competing phases and elements may have used any of our builds. Put on one zero, their energies agreed within 0.13 meV per atom in nine of ten, but about one magnetic run in fifty ended in another state."}, "notes": ["A learned potential took the relaxation's first steps, and DFT finished it. No distortion of lower symmetry was looked for, except any that an order of spins or orbitals brings, so the crystal may be unstable against one.", "The hull is built from a list of measured and predicted phases of these elements, in the same method. Most of those were relaxed by a learned potential and then loosely by DFT, which in a few left the potential's cell as it was.", "In our tests the cohesive energies of 22 transition metals missed by 0.4 eV per atom on average, and a compound carries its elements' errors in proportion.", "The states at the Fermi level are averaged over about 0.1 eV.", "A label such as Rh1 counts that element's sites, in the structure's order.", "The formation energy is relative to bcc Ba, fcc Rh and diamond Ge."], "values": {"formation_energy_eV_per_atom": -0.716, "energy_above_hull_meV_per_atom": 0, "cohesive_energy_eV_per_atom": 5.07, "band_gap_eV": 0.0, "states_at_fermi_level_per_eV_per_atom": 0.31, "unenhanced_sommerfeld_coefficient_mJ_per_K2_per_mol_of_atoms": 0.72, "density_g_per_cm3": 9.0, "volume_Å3_per_atom": 18.19, "magnetic_order": "none", "dimensions_of_bonding": 3, "is_polar": false, "nearest_neighbours_Å": {"Rh–Ge": 2.48, "Ba–Rh": 3.32}, "neighbours": {"Ba": "12 Rh at 3.32 to 3.61 Å, 6 Ge (2 at 3.35, 2 at 3.38 and 2 at 3.45 Å) and 2 Ba at 3.67 Å", "Rh1": "4 Ge at 2.52 Å, 4 Rh at 2.94 Å and 4 Ba (2 at 3.35 and 2 at 3.57 Å)", "Rh2": "4 Ge (2 at 2.48 and 2 at 2.51 Å), 4 Rh (2 at 2.94 and 2 at 2.95 Å) and 4 Ba (2 at 3.32 and 2 at 3.61 Å) [1 more Rh at 3.31 Å]", "Ge": "6 Rh (2 at 2.48, 2 at 2.51 and 2 at 2.52 Å), 2 Ge at 3.04 and 3.44 Å and 3 Ba (1 at 3.35, 1 at 3.38 and 1 at 3.45 Å)"}, "lowest_mixture_of_other_formulas": [{"formula": "BaRh2Ge2", "space_group": "I4/mmm", "share_of_atoms": 0.833, "formation_energy_eV_per_atom": -0.824, "structure_is_from": "the Materials Project"}, {"formula": "Rh", "share_of_atoms": 0.167}], "energy_above_that_mixture_meV_per_atom": -29}, "structure": {"cell": {"a": 7.313, "b": 10.18, "c": 5.864}, "sites": [["Ba", "4e", 0, 0.25, 0.728], ["Rh", "4c", 0.25, 0.25, 0.25], ["Rh", "8f", 0.2736, 0, 0], ["Ge", "8h", 0, 0.0809, 0.2176]], "relaxed_in": "r²SCAN", "before_relaxation": {"source": "a calculated one, made by putting other elements into a structure from the Materials Project or the Crystallography Open Database and relaxing it with the learned potential PET-OMat", "space_group": "Imma", "cell": {"a": 7.418, "b": 10.27, "c": 5.914}, "sites": [["Ba", "4e", 0, 0.25, 0.7335], ["Rh", "4c", 0.25, 0.25, 0.25], ["Rh", "8f", 0.2689, 0, 0], ["Ge", "8h", 0, 0.0819, 0.2238]]}}, "notes_on_the_results": {"notes": ["Another structure of this formula, one from Alexandria in space group P6/mmm, lies 6 meV per atom above the crystal.", "The relaxed crystal is itself among the listed phases, one from our own calculations.", "No lower state came from starting with parallel spins."]}, "run_times": {"relaxation_and_ground_state": ["The learned potential PET-MAD, first guess at the structure, which DFT may not use (12 atoms): 10 s on 4 vCPUs (Intel Xeon).", "r²SCAN single point, 4 runs (12 atoms): from 17 s (45 k-points, spin-polarised) to 25 s (144 k-points, spin-polarised, light settings) on 4 vCPUs (Intel Xeon), summing to 84 s.", "r²SCAN single point (12 atoms, 576 k-points): 20 s on 16 vCPUs (Intel Xeon).", "r²SCAN relaxation (12 atoms, 192 k-points, 6 steps): 8 s on 16 vCPUs (AMD EPYC).", "r²SCAN single point with band energies (12 atoms, 240 k-points, bands at 188 k-points): 36 s on 16 vCPUs (Intel Xeon).", "Together these used 23 vCPU-minutes."]}}